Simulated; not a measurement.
{"formula": "Hf2Sn", "space_group": "Cmmm", "property": "relaxed structure and formation energy", "method": {"name": "r²SCAN", "program": "dft", "known_error": "On alloys and other crystals with few anions or none in our tests, it missed measured formation enthalpies by 0.05 eV per atom and volumes by 1.5% on average. Its competing phases and elements may have used any of our builds. Put on one zero, their energies agreed within 0.13 meV per atom in nine of ten, but about one magnetic run in fifty ended in another state."}, "notes": ["A learned potential took the relaxation's first steps, and DFT finished it. No distortion of lower symmetry was looked for, except any that an order of spins or orbitals brings, so the crystal may be unstable against one.", "The values with spin–orbit coupling rest on a further run, with no atom moved. All the others leave it out.", "The hull is built from a list of measured and predicted phases of these elements, in the same method. Most of those were relaxed by a learned potential and then loosely by DFT, which in a few left the potential's cell as it was.", "In our tests the cohesive energies of 22 transition metals missed by 0.4 eV per atom on average, and a compound carries its elements' errors in proportion.", "The states at the Fermi level are averaged over about 0.1 eV.", "A label such as Hf1 counts that element's sites, in the structure's order.", "The formation energy is relative to hcp Hf and grey Sn.", "r²SCAN puts grey tin, the reference for Sn, about 0.1 eV per atom too far below white tin, the metal (against the real difference in Mehl et al., arXiv:2010.07168). So a metal's formation energy can be about 0.1 eV too high for each Sn atom, as our fit to measured intermetallics also finds, with a wide scatter. That changes its energy above the hull only where elemental Sn is a competing phase."], "values": {"formation_energy_eV_per_atom": -0.325, "energy_above_hull_meV_per_atom": 60, "cohesive_energy_eV_per_atom": 5.65, "band_gap_eV": 0.0, "states_at_fermi_level_per_eV_per_atom": 0.55, "unenhanced_sommerfeld_coefficient_mJ_per_K2_per_mol_of_atoms": 1.3, "density_g_per_cm3": 12.24, "volume_Å3_per_atom": 21.51, "magnetic_order": "none", "formation_energy_with_spin_orbit_eV_per_atom": -0.325, "band_gap_with_spin_orbit_eV": 0.0, "states_at_fermi_level_with_spin_orbit_per_eV_per_atom": 0.57, "dimensions_of_bonding": 3, "is_polar": false, "nearest_neighbours_Å": {"Hf–Sn": 3.0, "Hf–Hf": 3.02}, "neighbours": {"Hf1": "4 Sn at 3.00 Å and 8 Hf (4 at 3.02 and 4 at 3.31 Å) [cuboctahedron]", "Hf2": "8 Hf (4 at 3.02 and 4 at 3.18 Å) and 4 Sn at 3.14 Å [cuboctahedron]", "Hf3": "6 Sn (4 at 3.03 and 2 at 3.18 Å) and 6 Hf (2 at 3.15, 2 at 3.18 and 2 at 3.31 Å) [cuboctahedron]", "Sn": "10 Hf at 3.00 to 3.18 Å and 2 Sn at 3.50 Å [cuboctahedron]"}, "lowest_mixture_of_other_formulas": [{"formula": "Hf5Sn3", "space_group": "P6_3/mcm", "share_of_atoms": 0.889, "formation_energy_eV_per_atom": -0.433, "structure_is_from": "the Materials Project"}, {"formula": "Hf", "share_of_atoms": 0.111}], "energy_above_that_mixture_meV_per_atom": 60}, "structure": {"cell": {"a": 4.479, "b": 14.177, "c": 4.065}, "sites": [["Hf", "2a", 0, 0, 0], ["Hf", "2c", 0.5, 0, 0.5], ["Hf", "4i", 0, 0.3279, 0], ["Sn", "4j", 0, 0.1552, 0.5]], "relaxed_in": "r²SCAN", "before_relaxation": {"source": "a calculated one from the Alexandria database", "space_group": "Cmmm", "cell": {"a": 4.497, "b": 14.187, "c": 4.088}, "sites": [["Hf", "2a", 0, 0, 0], ["Hf", "2c", 0.5, 0, 0.5], ["Hf", "4i", 0, 0.3282, 0], ["Sn", "4j", 0, 0.1559, 0.5]]}}, "notes_on_the_results": {"notes": ["Another structure of this formula, one from Alexandria in space group Pnma, lies 32 meV per atom below the crystal. That structure has a formation energy of −0.357 eV per atom and 21.5 Å³ per atom, and is listed with 12 atoms in its primitive cell. On its own mesh of k-points, that structure's gap is zero in r²SCAN.", "No lower state came from starting with parallel or opposed spins."]}, "run_times": {"relaxation_and_ground_state": ["The learned potential PET-MAD, first guess at the structure, which DFT may not use (6 atoms): 18 s on 4 vCPUs (Intel Xeon).", "r²SCAN single point, 10 runs: from 10 s (6 atoms, 288 k-points, light settings) to 1.7 min (12 atoms, 144 k-points, spin-polarised, light settings) on 4 vCPUs (Intel Xeon), summing to 5.0 min.", "r²SCAN single point, 2 runs (12 atoms, 144 k-points, spin-polarised, light settings): 25 to 37 s each on 16 vCPUs (Intel Xeon).", "r²SCAN relaxation (6 atoms, 288 k-points, 4 steps): 18 s on 4 vCPUs (Intel Xeon).", "r²SCAN single point with band energies (6 atoms, 336 k-points, bands at 302 k-points): 16 s on 16 vCPUs (Intel Xeon).", "r²SCAN single point with density of states (6 atoms, 189 k-points, 1,512-point k-mesh for the density of states): 22 s on 4 vCPUs (Intel Xeon).", "r²SCAN+SOC single point with density of states (6 atoms, 189 k-points, 1,512-point k-mesh for the density of states): 22 s on 16 vCPUs (Intel Xeon).", "Together these used 50 vCPU-minutes."]}}